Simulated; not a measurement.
{"formula": "Cu3PSe4", "space_group": "Pmn2_1", "property": "Seebeck coefficient against doping and temperature", "of": {"carriers": "holes"}, "method": {"name": "Boltzmann equation at a constant relaxation time, on HSE06's bands with spin–orbit coupling, as our own script fitted them to its levels and r²SCAN's", "program": "The DFT code and BoltzTraP2 26.3.1", "known_error": "In our tests on 16 doped crystals with gaps under 1 eV in r²SCAN, it missed 66 measured coefficients by 20 μV/K in the median, and nine in ten by under 70."}, "notes": ["BoltzTraP2 interpolated the bands from 187 k-points that symmetry leaves distinct, and misses further points near the edges by about 2 meV.", "Each mass is that of one parabolic band with as many holes and the same conductivity or Seebeck coefficient. Those are of the holes alone, and count the undoped crystal's own among them.", "The values without an axis are for grains of all orientations side by side.", "While one sign of carrier conducts, the coefficient depends on how the relaxation time changes with energy, and not on its length. The second set of values has scattering in proportion to the density of states, which in doped crystals missed measurements by more, nearly always falling short, and sometimes had the wrong sign.", "Doping only moves the Fermi level in the static crystal's bands, which is crude at 10²¹ per cm³. Phonon drag and polarons are left out, and whether the crystal can be so doped or so heated isn't calculated.", "The remaining notes are on the crystal's structure and ground state.", "r²SCAN puts Cu's and Ag's filled d levels too high, so such a compound's gap is typically 0.6 to 1.1 eV too narrow, and can close."], "caution": "Some of these results are doubtful; see the notes after them.", "values": {"net_doping_per_cm3": [1e+18, 1e+19, 1e+20, 1e+21], "seebeck_coefficient_microvolt_per_K": {"300 K": [412, 226, 100, 44], "600 K": [550, 356, 192, 87], "900 K": [599, 443, 261, 124]}, "seebeck_coefficient_with_scattering_by_density_of_states_microvolt_per_K": {"300 K": [332, 148, 31, 15], "600 K": [447, 253, 93, 26], "900 K": [476, 327, 149, 41]}, "seebeck_coefficient_by_axis_microvolt_per_K": {"a": {"300 K": [396, 207, 81, 44], "600 K": [526, 332, 174, 87], "900 K": [576, 426, 248, 121]}, "b": {"300 K": [435, 250, 120, 32], "600 K": [571, 376, 201, 74], "900 K": [616, 448, 260, 115]}, "c": {"300 K": [453, 265, 121, 52], "600 K": [588, 392, 216, 96], "900 K": [625, 472, 284, 133]}}, "conductivity_over_relaxation_time_1e18_per_ohm_m_s": {"300 K": [0.054, 0.5, 3.6, 27], "600 K": [0.038, 0.38, 3.3, 26], "900 K": [0.033, 0.32, 3.0, 24]}, "conductivity_over_relaxation_time_by_axis_1e18_per_ohm_m_s": {"a": {"300 K": [0.1, 0.94, 5.4, 35], "600 K": [0.062, 0.6, 4.8, 34], "900 K": [0.049, 0.46, 4.2, 32]}, "b": {"300 K": [0.032, 0.3, 2.7, 20], "600 K": [0.028, 0.27, 2.6, 19], "900 K": [0.025, 0.24, 2.3, 18]}, "c": {"300 K": [0.026, 0.26, 2.6, 25], "600 K": [0.026, 0.26, 2.5, 24], "900 K": [0.026, 0.25, 2.5, 23]}}, "undoped_seebeck_coefficient_microvolt_per_K": {"600 K": -270, "900 K": -148}, "undoped_seebeck_coefficient_with_scattering_by_density_of_states_microvolt_per_K": {"600 K": -452, "900 K": -211}, "undoped_seebeck_coefficient_by_axis_microvolt_per_K": {"a": {"600 K": -237, "900 K": -206}, "b": {"600 K": -219, "900 K": 10}, "c": {"600 K": -381, "900 K": -159}}, "undoped_conductivity_over_relaxation_time_1e18_per_ohm_m_s": {"600 K": 0.00018, "900 K": 0.01}, "undoped_conductivity_over_relaxation_time_by_axis_1e18_per_ohm_m_s": {"a": {"600 K": 0.00028, "900 K": 0.016}, "b": {"600 K": 0.00013, "900 K": 0.0067}, "c": {"600 K": 0.00014, "900 K": 0.0084}}, "undoped_carriers_of_each_sign_per_cm3": {"600 K": 1800000000000000.0, "900 K": 1.3e+17}, "fermi_level_below_the_valence_band_top_eV": {"300 K": [-0.06, 0.01, 0.11, 0.32], "600 K": [-0.19, -0.07, 0.07, 0.31], "900 K": [-0.36, -0.18, 0.01, 0.28]}, "conductivity_mass_in_electron_masses": {"300 K": [0.52, 0.56, 0.79, 1.1], "600 K": [0.73, 0.75, 0.85, 1.1], "900 K": [0.88, 0.89, 0.94, 1.1]}, "seebeck_mass_in_electron_masses": {"300 K": [0.53, 0.55, 0.78, 1.5], "600 K": [0.78, 0.8, 0.96, 1.5], "900 K": [1.0, 1.1, 1.2, 1.6]}, "highest_power_factor_over_relaxation_time_1e10_W_per_m_K2_s": {"300 K": 5.5, "600 K": 19, "900 K": 37}, "doping_at_that_power_factor_per_cm3": {"300 K": 5e+20, "600 K": 1e+21, "900 K": 1e+21}, "seebeck_coefficient_at_that_power_factor_microvolt_per_K": {"300 K": 61, "600 K": 87, "900 K": 124}, "with_a_coefficient_of_at_least_100_microvolt_per_K": {"highest_power_factor_over_relaxation_time_1e10_W_per_m_K2_s": {"300 K": 3.6, "600 K": 19}, "doping_at_that_power_factor_per_cm3": {"300 K": 1e+20, "600 K": 7e+20}, "seebeck_coefficient_at_that_power_factor_microvolt_per_K": {"300 K": 100, "600 K": 101}}, "gap_of_these_bands_eV": 1.02}, "structure": {"cell": {"a": 7.675, "b": 6.668, "c": 6.377}, "sites": [["Cu", "2a", 0, 0.1539, 0], ["Cu", "4b", 0.2465, 0.3242, 0.4897], ["P", "2a", 0, 0.8275, 0.4989], ["Se", "2a", 0, 0.1453, 0.623], ["Se", "2a", 0, 0.8214, 0.1423], ["Se", "4b", 0.2427, 0.6639, 0.6168]], "relaxed_in": "r²SCAN", "starting_structure": "a measured one from the Crystallography Open Database"}, "ground_state": {"method": "r²SCAN", "program": "dft", "energy_above_hull_meV_per_atom": 0, "magnetic_order": "none"}, "notes_on_the_results": {"notes": ["The bands are r²SCAN's, corrected by a fit to HSE06's own levels at 38 k-points. Near the edges the fit misses a point that is left out of it by about 7 meV, on average.", "The bands have a gap of 1.02 eV, against a gap of 0.31 eV in r²SCAN with spin–orbit coupling.", "Within 0.3 eV of their top, the valence bands have maxima at Γ (one valley) and at the zone-boundary point k = (0, 0.5, 0) (one valley, 0.21 eV lower). Here k is in the reciprocal axes of the conventional cell. Near the valence band's top the fit misses one of HSE06's own levels by 31 meV, so a valley there may be only the fit's, and the holes' masses and coefficients may be well off. Valleys with a barrier of under 15 meV between them count as one.", "The undoped crystal's own electrons and holes change the coefficient by 10 μV/K or more up to 10¹⁸ per cm³ at 900 K, and the second set's often at heavier doping and lower temperature too. Those values hang on the gap, and on giving electrons and holes the same relaxation time.", "The undoped values hang on the gap, and the coefficient above all on the assumption that electrons and holes have the same relaxation time. At 600 K they hold only for a perfect crystal, since a real one's defects can outnumber so few carriers. At 300 K the gap is too wide for the sums to give them.", "The highest power factor is sought among the dopings of 10¹⁷ to 10²¹ per cm³ that give the coefficient the carriers' own sign, and leave the Fermi level within 0.5 eV of the gap. At 600 and 900 K it is still rising at one of those limits. At 300 and 600 K its coefficient is under 100 μV/K in size, so the carriers' own conduction of heat would leave a poor thermoelectric."]}, "run_times": {"this_property": ["r²SCAN+SOC single point with band energies, 8 runs (16 atoms, 72 k-points): from 35 s (bands at 8 k-points) to 2.3 min (bands at 49 k-points) on 16 vCPUs, summing to 8.7 min.", "Gaussian-process model of a hybrid's correction to the bands, 3 runs: 1 to 2 s each on 4 vCPUs (AMD EPYC), summing to 4 s.", "HSE06+SOC single point with band energies, 5 runs (16 atoms, 3×3×3 k-mesh, bands at 6 k-points, light settings): 6.0 to 7.3 min each on 16 vCPUs (AMD EPYC), summing to 32 min.", "BoltzTraP2, band interpolation and Boltzmann transport (16 atoms, 16 bands, 187 irreducible k-points): 9 s on 4 vCPUs (AMD EPYC).", "BoltzTraP2, band interpolation and search for valleys (16 atoms, 16 bands, 187 irreducible k-points): 8 s on 4 vCPUs (AMD EPYC).", "Together these used 11 vCPU-hours."]}}